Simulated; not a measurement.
{"formula": "CuMoO4", "space_group": "P-1", "property": "altermagnetism and spin splitting", "method": {"name": "r²SCAN", "program": "dft", "known_error": "Its classing of a given order agreed with a second analysis for all 137 antiferromagnets in our tests, so it is as sure as the calculated order and structure."}, "notes": ["These values belong to the calculated collinear order, which may well not be the real one, and another order would have others.", "The remaining notes are on the crystal's structure and ground state.", "A real form can lie above another if it is made at high pressure or temperature. DFT can also misrank two forms, as r²SCAN puts rutile above anatase, and hcp Co above bcc.", "r²SCAN can choose the wrong magnetic order, or give one to a crystal that really has none."], "caution": "The crystal's structure or ground state is in some doubt; see the notes after the results.", "structure": {"cell": {"a": 6.279, "b": 8.024, "c": 9.736, "alpha": 103.88, "beta": 103.19, "gamma": 94.81}, "sites": [["Cu", "2i", 0.0721, 0.4723, 0.1668], ["Cu", "2i", 0.217, 0.2351, 0.935], ["Cu", "2i", 0.4047, 0.8043, 0.4947], ["Mo", "2i", 0.0834, 0.1212, 0.3892], ["Mo", "2i", 0.2861, 0.8774, 0.1494], ["Mo", "2i", 0.4334, 0.4601, 0.725], ["O", "2i", 0.0043, 0.0738, 0.7727], ["O", "2i", 0.0442, 0.2837, 0.3067], ["O", "2i", 0.0611, 0.7046, 0.0218], ["O", "2i", 0.1384, 0.8914, 0.5252], ["O", "2i", 0.198, 0.4547, 0.7958], ["O", "2i", 0.2941, 0.0243, 0.0499], ["O", "2i", 0.291, 0.6572, 0.3015], ["O", "2i", 0.3193, 0.2437, 0.5583], ["O", "2i", 0.3457, 0.4121, 0.1146], ["O", "2i", 0.3749, 0.0314, 0.3442], ["O", "2i", 0.3958, 0.6023, 0.6196], ["O", "2i", 0.4729, 0.2224, 0.86]], "relaxed_in": "r²SCAN", "starting_structure": "a measured one from the Crystallography Open Database"}, "values": {"is_altermagnet": false, "largest_spin_moment_within_a_sphere_μB": 0.67}, "ground_state": {"method": "r²SCAN", "program": "dft", "energy_above_hull_meV_per_atom": 16, "magnetic_order": "antiferromagnetic", "kind_of_order_is_decided_in_this_method": false}, "notes_on_the_results": {"notes": ["In the calculated order, spins are opposed in all of the Cu1–Cu2 pairs at 2.95 Å and in all of the Cu3–Cu3 pairs at 3.24 Å. An element's sites are numbered as they come in the structure. The real crystal's pattern can be another.", "It isn't an altermagnet, since an inversion takes one spin's atoms to the other's, which makes the two spins' bands the same at every k-point. None of the orders that were searched is one.", "The remaining notes are on the crystal's structure and ground state.", "The crystal lies 16 meV per atom above another structure of this formula, a measured one (COD 1535336) in space group P-1 too but with its atoms arranged differently.", "The magnetic order is undecided, since the lowest states are too close to rank with confidence.", "The gap depends on the order: in r²SCAN and on the same k-points, another state, with a net moment of 0.3 μB per formula unit, has a gap that is 0.06 eV narrower.", "Without a U, the gap in r²SCAN of a compound with moments on an open d shell can be several times too narrow."]}}